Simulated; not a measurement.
{"formula": "Ag2Au7Zn2", "space_group": "P-1", "property": "relaxed structure and formation energy", "method": {"name": "r²SCAN", "program": "dft", "known_error": "On alloys and other crystals with few anions or none in our tests, it missed measured formation enthalpies by 0.05 eV per atom and volumes by 1.5% on average. Its competing phases and elements may have used any of our builds. Put on one zero, their energies agreed within 0.13 meV per atom in nine of ten, but about one magnetic run in fifty ended in another state."}, "notes": ["A learned potential took the relaxation's first steps, and DFT finished it. No distortion of lower symmetry was looked for, except any that an order of spins or orbitals brings, so the crystal may be unstable against one.", "The values with spin–orbit coupling rest on a further run, with no atom moved. All the others leave it out.", "The hull is built from a list of measured and predicted phases of these elements, in the same method. Most of those were relaxed by a learned potential and then loosely by DFT, which in a few left the potential's cell as it was.", "In our tests the cohesive energies of 22 transition metals missed by 0.4 eV per atom on average, and a compound carries its elements' errors in proportion.", "The states at the Fermi level are averaged over about 0.1 eV.", "A label such as Au1 counts that element's sites, in the structure's order.", "The formation energy is relative to fcc Ag, fcc Au and hcp Zn.", "Our list of phases has no other structure of this formula, so none was compared."], "values": {"formation_energy_eV_per_atom": -0.075, "energy_above_hull_meV_per_atom": 57, "cohesive_energy_eV_per_atom": 3.04, "band_gap_eV": 0.0, "states_at_fermi_level_per_eV_per_atom": 0.26, "unenhanced_sommerfeld_coefficient_mJ_per_K2_per_mol_of_atoms": 0.62, "density_g_per_cm3": 15.02, "volume_Å3_per_atom": 17.34, "magnetic_order": "none", "formation_energy_with_spin_orbit_eV_per_atom": -0.076, "band_gap_with_spin_orbit_eV": 0.0, "states_at_fermi_level_with_spin_orbit_per_eV_per_atom": 0.27, "dimensions_of_bonding": 3, "is_polar": false, "nearest_neighbours_Å": {"Au–Zn": 2.65, "Ag–Zn": 2.68, "Ag–Au": 2.79}, "neighbours": {"Ag": "2 Zn at 2.68 and 2.81 Å, 1 Ag at 2.75 Å and 8 Au at 2.79 to 2.98 Å", "Au1": "2 Ag at 2.82 Å, 8 Au at 2.88 to 2.99 Å and 2 Zn at 3.23 Å", "Au2": "3 Zn (1 at 2.74, 1 at 2.77 and 1 at 2.97 Å), 3 Ag (1 at 2.79, 1 at 2.85 and 1 at 2.98 Å) and 7 Au at 2.82 to 3.33 Å", "Au3": "2 Zn at 2.73 and 2.82 Å, 7 Au at 2.82 to 3.41 Å and 3 Ag (1 at 2.85, 1 at 2.87 and 1 at 2.91 Å)", "Au4": "2 Zn at 2.65 Å, 8 Au at 2.79 to 2.99 Å and 1 Ag at 2.92 Å", "Zn": "8 Au at 2.65 to 3.23 Å and 2 Ag at 2.68 and 2.81 Å"}, "shortest_distances_of_other_pairs_Å": {"Zn–Zn": 3.85}, "lowest_mixture_of_other_formulas": [{"formula": "Au3Zn", "space_group": "Cmce", "share_of_atoms": 0.545, "formation_energy_eV_per_atom": -0.149, "structure_is_from": "the Materials Project"}, {"formula": "AgAu", "space_group": "P4/mmm", "share_of_atoms": 0.273, "formation_energy_eV_per_atom": -0.079, "structure_is_by_analogy": true}, {"formula": "AgAu2Zn", "space_group": "P4/mmm", "share_of_atoms": 0.182, "formation_energy_eV_per_atom": -0.162, "structure_is_by_analogy": true}], "energy_above_that_mixture_meV_per_atom": 57}, "structure": {"cell": {"a": 5.219, "b": 5.557, "c": 7.347, "alpha": 110.06, "beta": 101.03, "gamma": 98.86}, "sites": [["Ag", "2i", 0.297, 0.0536, 0.3813], ["Au", "1a", 0, 0, 0], ["Au", "2i", 0.1734, 0.7668, 0.6429], ["Au", "2i", 0.3159, 0.5114, 0.2861], ["Au", "2i", 0.4605, 0.7611, 0.0261], ["Zn", "2i", 0.1525, 0.3252, 0.7308]], "relaxed_in": "r²SCAN", "before_relaxation": {"source": "a calculated one from the Alexandria database", "space_group": "P-1", "cell": {"a": 5.238, "b": 5.74, "c": 7.307, "alpha": 109.33, "beta": 101.3, "gamma": 99.6}, "sites": [["Ag", "2i", 0.2878, 0.0514, 0.388], ["Au", "1a", 0, 0, 0], ["Au", "2i", 0.1792, 0.7619, 0.6442], ["Au", "2i", 0.3249, 0.5049, 0.2884], ["Au", "2i", 0.4621, 0.7671, 0.0346], ["Zn", "2i", 0.1454, 0.3369, 0.7395]]}}, "notes_on_the_results": {"notes": ["No lower state came from starting with parallel spins."]}, "run_times": {"relaxation_and_ground_state": ["The learned potential PET-MAD, first guess at the structure, which DFT may not use (11 atoms): 11 s on 4 vCPUs (Intel Xeon).", "r²SCAN single point (11 atoms, 48 k-points, spin-polarised): 37 s on 4 vCPUs (Intel Xeon).", "r²SCAN single point, 4 runs (11 atoms): from 11 s (210 k-points, spin-polarised, light settings) to 26 s (480 k-points) on 16 vCPUs, summing to 75 s.", "r²SCAN relaxation, 2 runs (11 atoms): 50 s (245 k-points, 6 steps) and 58 s (480 k-points, 5 steps) on 16 vCPUs (Intel Xeon).", "r²SCAN single point with band energies (11 atoms, 270 k-points, bands at 649 k-points): 44 s on 16 vCPUs (Intel Xeon).", "r²SCAN single point with density of states (11 atoms, 112 k-points, 896-point k-mesh for the density of states): 29 s on 16 vCPUs (Intel Xeon).", "r²SCAN+SOC single point with density of states (11 atoms, 112 k-points, 896-point k-mesh for the density of states): 2.9 min on 16 vCPUs (Intel Xeon).", "Together these used 2.0 vCPU-hours."]}}